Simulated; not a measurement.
{"formula": "SnTe", "space_group": "Fm-3m", "property": "the optical frequencies, with the atoms that move in each", "method": {"name": "lattice dynamics at Γ, starting from the crystal as relaxed in revPBE", "program": "our DFT code", "run_in": "revPBE", "as_run": ["Our DFT code calculated the vibrations at Γ by perturbation theory in revPBE, for the relaxed crystal."], "by_quantity": ["highest phonon at Γ without LO–TO splitting: revPBE; negative for an imaginary frequency, so the structure is unstable in this method"], "in_general": "The harmonic frequencies at the zone centre of the primitive cell are calculated in the ground state's own method and magnetic order, for a metal or an insulator. They leave out the longitudinal shift, anharmonicity and the rest of the zone, so they can't show that a crystal is stable. Against 15 or more crystals' measurements, r²SCAN's and HSE06's highest frequency was typically 2 or 3% off, more if soft. Our DFT code gives the force constants, or VASP the forces on displaced atoms, from which our own scripts take them. The scripts impose the crystal's symmetry and the acoustic sum rule, and find the modes.", "caveats": ["An imaginary frequency means that in revPBE the crystal would distort along that vibration."]}, "notes": ["Our DFT code calculated the vibrations at Γ by perturbation theory in revPBE, for the relaxed crystal."], "caution": "Some of these results are doubtful; see the notes after them.", "values": {"lowest_optical_vibration_at_Γ_in_cm⁻¹": -55, "highest_vibration_at_Γ_without_the_longitudinal_shift_in_cm⁻¹": -55}, "structure": {"cell": {"a": 6.465}, "sites": [["Sn", "4a", 0, 0, 0], ["Te", "4b", 0.5, 0.5, 0.5]], "relaxed_in": "revPBE", "starting_structure": "a measured one from the Crystallography Open Database"}, "notes_on_the_results": {"notes": ["Optical vibrations at Γ in cm⁻¹: 55i (×3). Its kinetic energy is 52% Sn and 48% Te. In a polar crystal these are the transverse frequencies.", "An imaginary frequency means that in revPBE the crystal would distort along that vibration. Moving the atoms along the vibration at 55i cm⁻¹ would lower the space group to I4mm, R3m or Imm2, or further, depending on how its components are combined.", "With an imaginary vibration, no element's frequency in step with its copies is given, nor the root mean square of all."]}, "run_times": {"this_calculation": ["Our DFT code, revPBE DFPT Γ-point phonons with their ground state (2 atoms, 8×8×8 k-mesh): 6 s on 4 vCPUs (Intel Xeon)."]}}